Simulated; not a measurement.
{"property": "how strain changes a hop's barrier", "host": "germanium", "formula": "Ge", "defect": "an interstitial vanadium", "symbol": "V_i", "method": "Plane-wave PAW DFT, in a supercell of 256 sites with one k-point away from Γ, Gaussian smearing of 0.01 eV and no symmetry, at 0 K and without vibrations, dispersion or spin–orbit coupling. The starts are the lowest form and the highest saddle of the lowest path for long-range travel that a search with elastic bands had found in r²SCAN, without strain and with an older build. r²SCAN relaxed the atoms to 0.005 eV/Å without strain, and to 0.01 at each strain of the series. The saddle, to twice those forces, came from a minimum-mode search that tested its curvature and order once but not its ends, and was mostly followed by relaxations across that mode and our own Newton steps along it. HSE06 and PBEsol each moved the atoms again, without strain. Each method has its own lattice and elastic constants, and its cutoff's middle is 450 eV in r²SCAN, 390 eV in HSE06 and 390 eV in PBEsol. Each relaxed cell was searched for lower electronic states, with an open shell's net spin held. A strained one starts from the unstrained structure and magnetic order, so another form may come lower under strain. Dipoles come from the stress less the perfect supercell's, averaged over the defect's own symmetry. Charged formation energies have Kumagai and Oba's correction, with r²SCAN's static permittivity and its slope in the strain. Their dipoles take the band edge's own slope, in place of the program's estimated offset. A barrier is a plain difference of energies.", "known_error": "This kind missed its check against measurements. The main methods missed five measured migration volumes, all small, by 93% of their mean size on average. Only one was in a host with a gap, germanium, where r²SCAN has the right sign but over twice the size. No saddle's anisotropy was checked. A migration volume can depend on the supercell's size, mostly in oxides and Ge. In r²SCAN a larger supercell changed 13 of 77 migration volumes by over 10% and 0.5 Å³, with a median of 19% among those. Ten of them were among the 32 in oxides, and two among the five in Ge.", "definitions": "Strain and stress are positive in tension. The conventional cell's a lies along x and its b in the plane of x and y, and tensors are listed as xx, yy, zz, yz, xz and xy. The elastic dipole is minus the formation energy's slope in the strain, with the atoms' chemical potentials fixed. The relaxation volume is that energy's slope in the pressure, where 1 Å³ is 6.24 meV/GPa. It's the crystal's change of volume at a fixed number of sites. An atom's listed neighbours are only its nearest, and may leave out bonds that are over about a tenth longer. A charged defect's values depend on where its electrons go, and have the Fermi level tied to the valence band's top unless they name the conduction band. Where a strain splits either edge, dipoles and slopes take its mean. Germanium's gap and conduction edge are taken at L, as in the real crystal, though a method can put Γ lower. The barrier is the saddle's energy over the lowest form's, which needn't lie beside it, and leaves out the defect's formation. The migration dipole is the saddle's less the mean over the lowest form's orientations, and a positive migration volume means that pressure raises the barrier. Under biaxial strain the crystal is a film on the named plane with a free face, and under uniaxial stress a bar along the named direction with free sides, both by linear elasticity. Slopes are for the printed orientation under each equivalent plane or direction. The series takes at each sign the one that lowers the energy most, as if the defect could turn, and does so for the form and the saddle separately, so it gives the easiest copy of this hop, which needn't be enough for long-range travel. The barrier's slopes hold only while a strain splits the lowest form's orientations by less than kT.", "notes": ["In this host relaxation volumes, and the slopes that follow from them, depend on the supercell's size. In r²SCAN a larger supercell changed 9 of 13 tested states' relaxation volumes in this host by 12 to 36%.", "This charge needn't be the stable one at a given Fermi level.", "At some strains the program doubted the state or energy of the saddle (changed_orbitals)."], "host_crystal": {"space_group": "Fd-3m", "a_b_c_Å": {"r²SCAN": [5.676, 5.676, 5.676], "HSE06": [5.686, 5.686, 5.686], "PBEsol": [5.676, 5.676, 5.676]}, "volume_per_atom_Å3": {"r²SCAN": 22.86, "HSE06": 22.98, "PBEsol": 22.85}, "bulk_modulus_GPa": {"r²SCAN": 72, "HSE06": 72, "PBEsol": 68}, "elastic_constants_in_r²SCAN_GPa": {"C11": 127, "C12": 44, "C44": 67}, "band_gap_eV": {"r²SCAN": 0.43, "HSE06": 0.74, "PBEsol": 0.09}, "gap_under_pressure_meV_per_GPa": {"r²SCAN": 46.5, "HSE06": 50.6, "PBEsol": 44.1}}, "lowest_form": {"charge": 2, "net_spin_μB": 3, "structure_in_r²SCAN": {"point_group_within_0.04_Å": "-43m", "in_words": "One V lies between the sites, with 4 Ge at 2.58 Å and 6 Ge at 2.88 Å. The largest moments, in μB, are 2.33 on V.", "nearest_atoms_Å": ["V 0.00 0.00 0.00", "Ge -1.49 -1.49 1.49", "Ge 1.49 1.49 1.49", "Ge 1.49 -1.49 -1.49", "Ge -1.49 1.49 -1.49", "Ge 0.00 0.00 -2.88", "Ge 0.00 -2.88 0.00", "Ge 2.88 0.00 0.00", "Ge -2.88 0.00 0.00", "Ge 0.00 2.88 0.00", "Ge 0.00 0.00 2.88"]}, "Bader_charges_and_volumes_in_r²SCAN": "V +1.02 e and 12.7 Å³", "elastic_dipole_eV": {"r²SCAN": [6.5, 6.5, 6.5, 0.0, 0.0, 0.0], "HSE06": [6.4, 6.4, 6.4, 0.0, 0.0, 0.0], "PBEsol": [5.0, 5.0, 5.0, 0.0, 0.0, 0.0]}, "relaxation_volume_Å3": {"r²SCAN": 14.4, "HSE06": 14.3, "PBEsol": 11.9}, "relaxation_volume_with_the_Fermi_level_at_the_conduction_band_Å3": {"r²SCAN": 29.3, "HSE06": 30.5, "PBEsol": 26.0}}, "saddle": {"charge": 2, "net_spin_μB": 3, "structure_in_r²SCAN": {"point_group_within_0.04_Å": "-3m", "in_words": "One V lies between the sites, with 6 Ge at 2.52 Å. The largest moments, in μB, are 2.60 on V.", "nearest_atoms_Å": ["V 0.00 0.00 0.00", "Ge -0.73 -2.29 -0.73", "Ge 0.73 2.29 0.73", "Ge 2.29 0.73 -0.73", "Ge 0.73 -0.73 -2.29", "Ge -0.73 0.73 2.29", "Ge -2.29 -0.73 0.73"]}, "Bader_charges_and_volumes_in_r²SCAN": "V +0.87 e and 13.9 Å³", "elastic_dipole_eV": {"r²SCAN": [10.6, 10.6, 10.6, -0.9, 0.9, -0.9], "HSE06": [10.3, 10.3, 10.3, -0.4, 0.4, -0.4], "PBEsol": [9.6, 9.6, 9.6, -1.5, 1.5, -1.5]}, "relaxation_volume_Å3": {"r²SCAN": 23.6, "HSE06": 22.8, "PBEsol": 22.7}, "relaxation_volume_with_the_Fermi_level_at_the_conduction_band_Å3": {"r²SCAN": 38.5, "HSE06": 39.1, "PBEsol": 36.9}}, "hop": {"largest_moves_between_its_ends": "V by (1.4, -1.4, 1.4) Å", "barrier_eV": {"r²SCAN": 1.0, "HSE06": 1.03, "PBEsol": 0.78}, "migration_dipole_eV": {"r²SCAN": [4.1, 4.1, 4.1, -0.9, 0.9, -0.9], "HSE06": [3.9, 3.9, 3.9, -0.4, 0.4, -0.4], "PBEsol": [4.6, 4.6, 4.6, -1.5, 1.5, -1.5]}, "migration_volume_Å3": {"r²SCAN": 9.2, "HSE06": 8.6, "PBEsol": 10.8}, "slopes_of_the_barrier": {"meV_per_%_of_biaxial_strain": {"(0 0 1), (0 1 0), (1 0 0)": {"r²SCAN": -53, "HSE06": -50, "PBEsol": -53}}, "meV_per_%_of_strain_under_uniaxial_stress": {"[1 1 0], [1 0 -1], [0 1 1]": {"r²SCAN": -17, "HSE06": -20, "PBEsol": -10}, "[1 -1 0], [1 0 1], [0 1 -1]": {"r²SCAN": -35, "HSE06": -29, "PBEsol": -41}}}, "classical_rates_with_an_assumed_prefactor_of_1e13_per_s": {"at_400_°C": {"log10_of_hops_per_s": {"r²SCAN": 5.5, "HSE06": 5.3, "PBEsol": 7.2}, "factor_at_1_GPa_of_pressure": {"r²SCAN": 0.37, "HSE06": 0.4, "PBEsol": 0.31}, "range_of_the_methods_in_decades": 1.9}}}, "agreement_of_the_methods": "Each of the defect's volumes and slopes has 3 methods. Of the 8 that aren't close to zero, they agree on every sign, and their range is a median 16% of the largest size.", "series_in_r²SCAN": {"hydrostatic_pressure": {"volume_change_%": [-1.5, 0.0, 1.5], "pressure_GPa": [1.12, 0.0, -1.04], "lowest_form": {"mean_distance_from_V_to_its_10_nearest_Ge_Å": [2.746, 2.758, 2.771]}, "saddle": {"mean_distance_from_V_to_its_6_nearest_Ge_Å": [2.505, 2.515, 2.524]}, "barrier_eV": [1.067, 1.004, 0.943]}, "biaxial_strain_on_(0 0 1)_unless_another_is_named": {"strain_%": [-2.0, -1.0, 0.0, 1.0, 2.0], "stress_GPa": [-3.03, -1.46, 0.0, 1.35, 2.52], "volume_change_per_unit_strain": 1.3, "lowest_form": {"mean_distance_from_V_to_its_10_nearest_Ge_Å": [2.736, 2.747, 2.758, 2.77, 2.781]}, "saddle": {"mean_distance_from_V_to_its_6_nearest_Ge_Å": [2.506, 2.506, 2.515, 2.523, 2.532]}, "barrier_eV": [1.069, 1.05, 1.004, 0.944, 0.875]}, "uniaxial_stress_along_[1 1 0]_unless_another_is_named": {"strain_%": [-1.0, 0.0, 1.0], "stress_GPa": [-1.42, 0.0, 1.34], "volume_change_per_unit_strain": 0.64, "lowest_form": {"mean_distance_from_V_to_its_10_nearest_Ge_Å": [2.753, 2.758, 2.764]}, "saddle": {"direction": ["[1 1 0]", null, "[1 -1 0]"], "mean_distance_from_V_to_its_6_nearest_Ge_Å": [2.508, 2.515, 2.516]}, "barrier_eV": [1.017, 1.004, 0.965]}}, "run_times": ["r²SCAN relaxation and search for lower states of the perfect supercell, in the DFT code (256 atoms): 252 s on 32 vCPUs (AMD EPYC).", "r²SCAN relaxation and search for lower states, in the DFT code (257 atoms): 621 s on 32 vCPUs (Intel Xeon).", "r²SCAN relaxations and searches for lower states under strain of the perfect supercell, in the DFT code, 4 runs (256 atoms): 372 to 753 s each on 32 vCPUs (AMD EPYC).", "r²SCAN relaxations and searches for lower states under strain, in the DFT code (257 atoms): 3,225 s on 32 vCPUs (AMD EPYC).", "r²SCAN saddle search and search for lower states, in the DFT code (257 atoms): 2,932 s on 32 vCPUs (AMD EPYC).", "r²SCAN saddle searches and searches for lower states under strain, in the DFT code (257 atoms): 4,896 s on 32 vCPUs (AMD EPYC).", "HSE06 relaxation and search for lower states of the perfect supercell, in the DFT code (256 atoms): 84 s on one H200.", "HSE06 relaxation and search for lower states, in the DFT code (257 atoms): 144 s on one H100.", "HSE06 saddle search and search for lower states, in the DFT code (257 atoms): 136 s on one H100.", "PBEsol relaxation and search for lower states of the perfect supercell, in the DFT code (256 atoms): 150 s on 32 vCPUs (AMD EPYC).", "PBEsol relaxation and search for lower states, in the DFT code (257 atoms): 819 s on 32 vCPUs (Intel Xeon).", "PBEsol saddle search and search for lower states, in the DFT code (257 atoms): 478 s on 32 vCPUs (Intel Xeon)."]}